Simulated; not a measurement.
{"formula": "Zr4C2Sb", "space_group": "Cmcm", "property": "optical response and colour of a metal", "method": {"name": "r²SCAN", "program": "dft", "known_error": "In our tests on 21 metals, its reflectance near 633 nm missed the measured one by 4 percentage points in the median, but by 19 to 28 in copper, TiN and AuAl₂, and in an earlier test by 38 in VN."}, "notes": ["The spectrum is that of independent particles, without local fields or spin–orbit coupling. The free electrons' damping isn't calculated, but taken as 0.1 eV. The transitions between bands are smeared by 0.1 eV, and their lifetimes, which would smooth peaks and dips, are left out.", "A reflectance is a flat surface's at normal incidence, and the colour is that of its mirror reflection in daylight. They and ε are means over polarisations. The film is free-standing and has that mean ε, and the sunlight is AM1.5G. The sphere is far smaller than the wavelength, and a value for a range is a mean over photon energy. The dip is the lowest clear local minimum from 390 to 750 nm, and its place is only rough.", "The lowest plasmon is taken as the first energy at which ε₁ rises through zero with an ε₂ under 2, or under 5 if that zero is sharp. The strongest peak of energy loss can lie far higher. Over 8 eV ε₁ often grazes zero, so the plasmon can be many eV wide, and another zero could have counted. Its energy hasn't been tested against measurement."], "structure": {"cell": {"a": 3.544, "b": 11.363, "c": 12.029}, "sites": [["Zr", "4a", 0, 0, 0], ["Zr", "4c", 0, 0.4143, 0.25], ["Zr", "8f", 0, 0.2604, 0.6022], ["C", "8f", 0, 0.3648, 0.0618], ["Sb", "4c", 0, 0.108, 0.25]], "relaxed_in": "r²SCAN", "starting_structure": "a calculated one from the Alexandria database"}, "values": {"unscreened_plasma_energy_of_free_electrons_eV": 2.81, "least_unscreened_plasma_energy_over_polarisations_eV": 2.22, "polarisation_of_plasmon_and_onset": "along a", "lowest_plasmon_eV": 18.18, "interband_onset_eV": null, "reflectance_percent": {"450 nm": 43, "550 nm": 41, "633 nm": 46, "650 nm": 47}, "permittivity_at_633_nm": {"ε1": 2.4, "ε2": 14}, "dip_in_reflectance": {"wavelength_nm": 510, "reflectance_percent": 40}, "interband_ε2": {"0.5 eV": 39, "0.75 eV": 34, "1 eV": 33, "1.25 eV": 25, "1.5 eV": 21, "2 eV": 13, "3 eV": 15, "5 eV": 8.6}, "colour_CIELAB": {"L*": 71, "a*": 4, "b*": -1, "C*": 5}, "sunlight_absorbed_by_an_opaque_piece_percent": 50, "daylight_through_a_10_nm_film_percent": 34, "width_of_hyperbolic_range_eV": 0.0, "absorption_of_a_small_sphere_in_water_um2_per_um3": {"400 to 700 nm": 14, "700 to 1350 nm": 5.7}, "mean_interband_ε2_from_800_to_2500_nm": 30}, "ground_state": {"method": "r²SCAN", "program": "dft", "energy_above_hull_meV_per_atom": 68, "magnetic_order": "none"}, "notes_on_the_results": {"notes": ["The free electrons' plasma energy is 2.81 eV (3.5 along a, 2.6 along b and 2.2 along c). The plasmon is given for light polarised along a, where the crystal conducts best. That polarisation's ε₁ first rises through zero at 0.64 eV, but with an ε₂ of 35 that is too damped to count as a plasmon. The lowest zero that is sharp, or has little loss, is the plasmon at 18.18 eV.", "Up to 8 eV, the mean ε₂ of the transitions between bands has a local peak of 15 at 2.9 eV. For light polarised along a, the ε₂ of the transitions between bands is already over 1 at 0.3 eV, the lowest energy that is looked at, so no onset is given. A clear window, in which it stays under 1 just above the plasmon, is looked for only where the plasmon lies under 5 eV.", "At 633 nm, depending on the polarisation, it reflects 49% along a, 46% along b and 42% along c, a contrast of 7 points.", "The absorption of a small sphere of it in water has no strong, clear peak between 0.5 and 5 eV, but rises to 50 μm² per μm³ by 5 eV. The sphere's plasmon needs ε₁ near −3.5 and a small ε₂.", "From 4.63 eV to 5.00 eV, ε₁ is negative for one polarisation and positive for another, and that is the widest of several such stretches. But to count as hyperbolic it has to be larger in size than ε₂ in both, and no such range is 0.05 eV wide. Within that stretch it comes nearest at 4.75 eV, where ε is 0.77 + 9.7i along a, −1.2 + 10i along b and 1.1 + 10i along c."]}, "run_times": {"this_property": ["r²SCAN single point with independent-particle optics (14 atoms, 240 k-points, 120-point k-mesh for the optics, 185 bands, k·p interpolation between the k-points): 87 s on 4 vCPUs (AMD EPYC)."]}}